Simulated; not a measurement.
{"film": "amorphous In–Ga–Zn oxide (In:Ga:Zn = 2:3:1)", "defect": "one H in an oxygen vacancy", "method": "Plane-wave PAW DFT in VASP 6.6.1, with the potentials In_d, Ga_d_GW, Zn, O and H, at 450 eV, in a periodic amorphous cell of about 72 metal atoms, made self-consistent at the one k-point (¼, ¼, ¼). Each run begins with a rough one in PBEsol, which in a charged cell gives a BRMIX warning, as it starts from neutral atoms. Every run is a single point at a structure that r²SCAN relaxed in our DFT code, in a cell that a learned potential had quenched. A defect's structure is a minimum from a search about one site. It needn't be the lowest there, nor its charge the stable one. The cell has one defect for about 100 O, and a uniform background cancels any charge. Its O are matched to the perfect film's by the least movement, which also names any vacant site, and a distance from the defect is from the nearest of that site and its H. r²SCAN and LAK are meta-GGAs, and HSE06 is a screened hybrid. A quadrupole coupling, as NMR sees it, is C_Q = eQV_zz/h, where V_zz is the largest principal value in size of the electric field gradient at the nucleus, with the atoms at rest and no spin. η is that tensor's asymmetry, from 0 to 1, and near 1 the sign of C_Q means little. Q is 2.85783 for ²H, −25.58 for ¹⁷O, 772 for ¹¹⁵In, 107 for ⁷¹Ga and 122 for ⁶⁷Zn, in mb (Pyykkö, Mol. Phys. 116, 1328, 2018), the last good to 8%. The cores are frozen, so their polarisation is left out. The atoms described are any H, any hydroxyl's O, the nearest metal to any H on metal and, where electrons are trapped, the nearby metal or pair of metals whose spheres gain most s electrons in r²SCAN. Beside an H, those must also match the metals that hold the electrons in our DFT code. If that leaves no O or no metal, the most changed one is added, which is that within 4 Å whose 1s level the defect moves most, up or down. In, Ga and Zn count as bonded to O within 2.65, 2.35 and 2.5 Å, and to H within 2.45, 2.2 and 2.25, and H to O within 1.3.", "film's_making": "The film is modelled by 8 cubic, periodic and stoichiometric cells of 174 atoms, with no surface and no hydrogen of their own. A learned potential cooled each from a melt, at 10 K/ps from 1,900 to 700 K, at no pressure. r²SCAN relaxed the cells to zero pressure, though a cube keeps a shear stress of about 1 GPa, and aged them: it put a vacancy (neutral, and +2) or a proton at each O, or a hydride beside each metal atom, relaxed, undid that and relaxed again, and kept any form that was over 0.04 eV lower with no O–O or metal–metal bond. A wider search can still find lower ones. A sputtered or ALD film isn't made so, and its structure may differ.", "known_errors": "Against PySCF's r²SCAN with all electrons in 11 small molecules, the gradients at In, Ga and Zn were on average 10 to 12% too small with the usual potentials, and 2 to 4% with semicore ones, which free the next s and p shells. With either they were about 4% too small at O, and 3% too large at H. In four cells of amorphous InGaZnO₄, semicore potentials raised In's by 10%, Ga's by 9% and Zn's by 4%. No value here is corrected for that. In five defects' cells with the usual potentials, a cutoff of 600 eV or four k-points moved an element's in r²SCAN by under 1% on average. No larger cell was tried, and no second code has repeated a film.", "lab_check": "Against seven measured couplings of Zn, Ga and O in crystalline oxides and hydroxides, r²SCAN's median miss was 20%, which misses our bar of 15%, LAK's 20% and HSE06's 18%. r²SCAN's were 20 to 26% too small at three Ga, 43% at the one Zn, and up to 17% too large at three O. With semicore potentials, which we tried afterwards, its median miss was 18%. We found none at In or H, or in a film.", "series": "Quadrupole couplings: single H atoms in oxygen vacancies in amorphous In–Ga–Zn oxide (In:Ga:Zn = 2:3:1)", "cell": {"name": "cell 3, site 137", "atoms_with_no_defect": "In24 Ga36 Zn12 O102", "side_Å": 12.95, "film's_density_g/cm³": 5.81}, "charge": "+1", "hydrogen_is": "H on metal", "metals_about_the_vacant_site_in_the_perfect_film": "InGaZn2", "atoms_within_4_Å_of_the_defect_or_described_below,_by_their_numbers_in_this_cell,_xyz_in_Å": "the vacant site: -0.10 -0.40 -0.07; H 173: 0.00 0.00 0.00; Zn 65: 1.39 0.86 0.24; Zn 69: -1.28 1.03 0.33; Ga 36: -0.13 -1.98 1.27; O 170: -0.97 -2.32 -0.33; In 14: -0.64 -1.55 -2.14; O 123: -2.41 -0.15 1.39; O 122: 1.57 -2.42 0.91; O 117: 0.94 2.68 -0.34; O 109: 0.19 -0.92 2.85; O 128: 1.44 1.60 2.14; O 113: 3.05 0.13 -0.13; O 97: -2.06 1.93 -1.23; O 132: 1.60 -2.09 -2.31; O 95: -1.47 2.67 1.32; In 21: -2.97 -2.03 0.35; O 164: -0.75 0.05 -3.33; O 152: -3.03 -0.99 -1.62; O 104: -1.77 -2.60 2.07; In 11: 3.38 -1.90 -0.03; Ga 31: 0.74 0.87 3.71; In 8: 0.46 3.57 1.46; Ga 30: -3.51 0.83 -1.51; O 167: 2.09 0.78 -3.28", "nuclei": [{"nucleus": "²H of atom 173", "is": "an H on metal", "neighbours_(and_how_many_O_each_metal_has)": "Zn at 1.65 Å (3 O), Zn at 1.68 Å (3 O); nearest O at 2.54 and 2.79 Å", "C_Q_MHz": {"r²SCAN": -0.042, "LAK": -0.043, "HSE06": -0.043}, "η": {"r²SCAN": 0.94, "LAK": 0.92, "HSE06": 0.95}}, {"nucleus": "¹⁷O of atom 152", "is": "the most changed O within 4 Å", "neighbours_(and_how_many_O_each_metal_has)": "Ga at 1.89 Å (4 O), Ga at 1.93 Å (5 O), In at 2.23 Å (6 O), In at 2.51 Å (5 O)", "from_the_defect_Å": 3.37, "in_the_perfect_film": "Ga at 1.93 Å (5 O), Ga at 2.00 Å (5 O), In at 2.24 Å (6 O), In at 2.39 Å (6 O)", "moved_from_there_Å": 0.17, "in_the_perfect_film_in_r²SCAN": {"C_Q_MHz": 2.19, "η": 0.58}, "C_Q_MHz": {"r²SCAN": -2.24, "LAK": -2.19, "HSE06": -2.26}, "η": {"r²SCAN": 0.9, "LAK": 0.84, "HSE06": 0.96}}, {"nucleus": "⁶⁷Zn of atom 65", "is": "the nearest metal to an H on metal", "neighbours": "O at 1.85, 1.96 and 2.04 Å; H at 1.65 Å; nearest metal Zn at 2.68 Å", "from_the_defect_Å": 1.65, "in_the_perfect_film": "O at 1.86, 1.95, 1.98 and 2.08 Å; nearest metal Zn at 2.85 Å", "moved_from_there_Å": 0.1, "in_the_perfect_film_in_r²SCAN": {"C_Q_MHz": -23.4, "η": 0.91}, "C_Q_MHz": {"r²SCAN": -23.7, "LAK": -23.8, "HSE06": -24.8}, "η": {"r²SCAN": 0.64, "LAK": 0.67, "HSE06": 0.66}}], "other_atoms_within_4_Å": {"columns": "the atom (and its neighbours), its distance from the defect in Å, C_Q in MHz in the perfect film in r²SCAN, the same here in r²SCAN, LAK and HSE06, and η here in r²SCAN", "rows": ["Zn 69 (3 O and 1 H, was 4 O) 1.68 24.0 16.3 16.8 16.6 0.53", "Ga 36 (4 O, was 5 O) 2.06 -12.1 45.3 45.7 46.4 0.18", "O 170 (In2Ga, was In2Ga2) 2.13 -3.80 -3.90 -3.64 -4.07 0.97", "In 14 (5 O, was 6 O) 2.43 311 -417 -415 -439 0.87", "O 123 (In3Zn) 2.74 -0.91 1.48 1.43 1.46 0.75", "O 122 (In2Ga) 2.80 5.64 6.02 5.56 6.24 0.73", "O 117 (InGaZn) 2.86 4.29 4.50 4.16 4.73 0.34", "O 109 (InGa3) 2.97 3.01 3.06 2.93 3.12 0.44", "O 128 (InGa2Zn) 3.04 2.62 2.69 2.51 2.79 0.71", "O 113 (InZn2) 3.05 4.60 4.70 4.21 4.94 0.71", "O 97 (In2GaZn, was InGaZn) 3.08 -3.61 3.52 3.26 3.67 0.90", "O 132 (InGa2, was In2Ga2) 3.28 -2.90 -2.92 -2.73 -3.03 0.59", "O 95 (In2Zn2) 3.32 1.37 -1.82 -1.79 -1.85 0.87", "In 21 (6 O) 3.33 197 154 151 163 0.66", "O 164 (In2Ga) 3.36 5.84 5.78 5.40 6.02 0.60", "O 104 (In2Ga2) 3.49 3.01 3.00 2.90 3.01 0.65", "In 11 (4 O, was 5 O) 3.79 520 597 586 632 0.18", "Ga 31 (5 O) 3.88 -7.5 -10.8 -10.8 -11.1 0.96", "In 8 (6 O) 3.89 187 232 229 244 0.44", "Ga 30 (4 O, was 5 O) 3.90 -5.8 -5.5 -5.4 -5.5 0.69", "O 167 (InGa2) 3.97 4.79 4.72 4.39 4.90 0.43"]}, "run_times": ["r²SCAN ground state, with core levels and field gradients, in VASP, 2 runs (174 atoms): 611 to 784 s each on 16 vCPUs (AMD EPYC).", "LAK ground state, with core levels and field gradients, in VASP (174 atoms): 743 s on 16 vCPUs (Intel Xeon).", "HSE06 ground state, with core levels and field gradients, in VASP (174 atoms): 3,906 s on 16 vCPUs (AMD EPYC)."]}